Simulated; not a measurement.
{"formula": "RbAuS", "space_group": "Cmcm", "property": "spin–orbit splittings at the band edges", "method": {"name": "r²SCAN with spin–orbit coupling", "program": "dft", "known_error": "In our tests on 11 semiconductors with no atom heavier than tellurium, r²SCAN's split-off energies were typically 5% under the measured ones (in Carrier and Wei, arXiv:cond-mat/0403409), while its gaps are usually too narrow, and its spin splittings have had only one test against measurement (Sakano et al., arXiv:1205.3005)."}, "notes": ["The bands, and so the gap, were made self-consistent with spin–orbit coupling, with no atom moved.", "The crystal has an inversion, which with time reversal keeps every level twofold, so no band's spins are split.", "Coordinates of k are in the reciprocal axes of the conventional cell.", "The remaining notes are on the crystal's structure and ground state.", "The gap in r²SCAN+rVV10 is typically 20 to 30% too narrow, by our tests.", "With spin–orbit coupling a gap in r²SCAN+rVV10 is usually too narrow, so it needn't be nearer the real one than the gap without."], "caution": "The crystal's structure or ground state is in some doubt; see the notes after the results.", "structure": {"cell": {"a": 6.547, "b": 8.117, "c": 6.502}, "sites": [["Rb", "4c", 0, 0.3756, 0.25], ["Au", "4a", 0, 0, 0], ["S", "4c", 0, 0.7962, 0.25]], "relaxed_in": "r²SCAN+rVV10", "starting_structure": "a measured one from the Crystallography Open Database"}, "values": {"r²SCAN_gap_without_the_coupling_eV": 2.31, "r²SCAN_gap_with_the_coupling_eV": 2.17, "valence_top_at": "zone-boundary point k = (0, 1, 0)", "conduction_bottom_at": "near k = (0.01, 0.06, 0)", "valence_spin_splitting_meV": 0, "valence_spin_splitting_coefficient_α_eV_Å": 0, "conduction_spin_splitting_meV": 0, "conduction_spin_splitting_coefficient_α_eV_Å": 0}, "ground_state": {"method": "r²SCAN+rVV10", "program": "dft", "energy_above_hull_meV_per_atom": 0, "magnetic_order": "none"}, "notes_on_the_results": {"notes": ["Without the coupling, neither edge is a threefold level that lies clear of the other bands, so no split-off energy is given.", "The remaining notes are on the crystal's structure and ground state.", "Learned potentials relaxed some other structures of this formula and put them higher, and DFT didn't calculate them, so one may still be lower."]}, "run_times": {"this_property": ["r²SCAN single point, 2 runs (6 atoms): 6 s (60 k-points) and 10 s (216 k-points) on 4 vCPUs (AMD EPYC).", "r²SCAN single point with band energies, 4 runs (6 atoms, 60 k-points): from 5 s (bands at 8 k-points) to 8 s (bands at 76 k-points) on 4 vCPUs (AMD EPYC), summing to 26 s.", "r²SCAN+SOC single point with band energies (6 atoms, 60 k-points, with a search for the band edges over many further k-points): 11 s on 16 vCPUs (AMD EPYC).", "Together these used 5.7 vCPU-minutes."]}}